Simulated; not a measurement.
{"formula": "Ta3Co5B2", "space_group": "P4/mbm", "property": "magnetic moments under pressure", "method": {"name": "r²SCAN, from cells of slightly less and more volume with the shape and atoms relaxed, at 0 K", "program": "dft", "known_error": "In our tests of r²SCAN on three strongly magnetic metals, the net moment's fall with pressure was within 12% of the measured one in two of them, but three times too small in YFe₂, and in 29 crystals whose d ln m/d ln V was 1 or more, another meta-GGA found no magnetic order in half, and typically differed by a factor of two in the rest."}, "notes": ["The values leave out spin–orbit coupling.", "The remaining notes are on the crystal's structure and ground state.", "r²SCAN puts the magnetic metals Cr, Fe and Co too low in energy beside many of their compounds, so one that has been made can seem unstable, most of all where that element is among its competing phases.", "r²SCAN can give a metal moments that are too large, or that the real one lacks, and can choose the wrong order."], "caution": "The crystal's structure or ground state is in some doubt; see the notes after the results.", "values": {"log_moment_slope_with_log_volume": 1.1, "hydrostatic_bulk_modulus_GPa": 258}, "structure": {"cell": {"a": 8.777, "c": 2.987}, "sites": [["Ta", "2a", 0, 0, 0], ["Ta", "4g", 0.1758, 0.6758, 0], ["Co", "2c", 0, 0.5, 0.5], ["Co", "8j", 0.0682, 0.2226, 0.5], ["B", "4g", 0.3819, 0.8819, 0]], "relaxed_in": "r²SCAN", "starting_structure": "a calculated one from the Materials Project"}, "ground_state": {"method": "r²SCAN", "program": "dft", "energy_above_hull_meV_per_atom": 39, "magnetic_order": "antiferromagnetic"}, "notes_on_the_results": {"notes": ["With 2% less and more volume (steps of 0.02 in ln V), and the shape and atoms relaxed, in the same magnetic order, the pressure changes by +5.39 and −4.95 GPa, which is a bulk modulus of 258 GPa. Each 1% of volume changes a by 0.35% and c by 0.30%.", "The integral of the spin density's size, which is 0.70 μB per atom, changes by −2.19% when squeezed and by +2.19% when stretched, so d ln m/d ln V is 1.10.", "The remaining notes are on the crystal's structure and ground state.", "In its magnetic order, a distortion shifts atoms by up to 0.03 Å, which is averaged out in the structure that is given."]}, "run_times": {"this_property": ["r²SCAN relaxation in a fixed cell, 5 runs (80 atoms, 96 k-points, spin-polarised): from 6.1 min (4 steps) to 9.9 min (6 steps) on 16 vCPUs (AMD EPYC), summing to 39 min."]}}